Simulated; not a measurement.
{"formula": "La6AgAl2", "space_group": "Immm", "property": "plasma frequency and Fermi velocity", "method": {"name": "r²SCAN", "program": "The DFT code and BoltzTraP2 26.3.1", "known_error": "In our tests on 28 metals, its plasma frequencies missed the measured ones by 13% in the median and were mostly too high, most of all in the magnets Fe and FeSn, at 1.7 and 2.6 times the measured."}, "notes": ["BoltzTraP2 interpolated the bands from 1166 irreducible k-points. The sums over the Fermi surface are at 300 K, without spin–orbit coupling. The plasma frequency is Drude's, unscreened. All electrons are taken to have one mean free path λ, which isn't calculated. Correlations that make electrons heavier are left out."], "structure": {"cell": {"a": 10.13, "b": 10.536, "c": 10.84}, "sites": [["La", "8l", 0, 0.2891, 0.3275], ["La", "8m", 0.1937, 0, 0.2578], ["La", "8n", 0.1724, 0.265, 0], ["Ag", "2a", 0, 0, 0], ["Ag", "2c", 0.5, 0.5, 0], ["Al", "4e", 0.3635, 0, 0], ["Al", "4j", 0.5, 0, 0.379]], "relaxed_in": "r²SCAN", "starting_structure": "a calculated one from the Alexandria database"}, "values": {"plasma_frequency_eV": 1.8, "rms_fermi_velocity_1e5_m_per_s": 2.0, "resistivity_times_mean_free_path_1e-16_ohm_m2": 33.0, "lowest_plasma_frequency_eV": 1.38, "highest_plasma_frequency_eV": 2.05, "resistivity_times_mean_free_path_along_best_axis_1e-16_ohm_m2": 25.2, "resistivity_times_mean_free_path_along_worst_axis_1e-16_ohm_m2": 51.9}, "ground_state": {"method": "r²SCAN", "program": "dft", "energy_above_hull_meV_per_atom": 79, "magnetic_order": "none"}, "notes_on_the_results": {"notes": ["The plasma frequency is 2.05 eV along c, 1.89 along a and 1.38 along b, with a root mean square of 1.80. On their own k-mesh, these sums have 0.99 states per eV and atom at the Fermi level.", "The resistivity times λ is 25.2 × 10⁻¹⁶ Ω m² along c, 31.3 along a and 51.9 along b, with a harmonic mean of 33.0."]}, "run_times": {"this_property": ["r²SCAN single point with band energies, 9 runs (18 atoms, 96 k-points): from 18 s (bands at 27 k-points) to 6.0 min (bands at 1,166 k-points) on 16 vCPUs, summing to 17 min.", "BoltzTraP2, band interpolation and Boltzmann transport, 5 runs (18 atoms, 14 bands): from 3 s (27 irreducible k-points) to 12 s (1,166 irreducible k-points) on 4 vCPUs (Intel Xeon), summing to 27 s.", "Together these used 4.4 vCPU-hours."]}}